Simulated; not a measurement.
{"property": "how strain changes a hop's barrier", "host": "WC-type TaN", "formula": "TaN", "defect": "Ga on a site of Ta paired with a vacancy of Ta", "symbol": "Ga_Ta–v_Ta", "method": "Plane-wave PAW DFT, in a supercell of 96 sites with 5×5×4 k-points, Methfessel–Paxton smearing of 0.2 eV and the defect's own symmetry, at 0 K and without vibrations, dispersion or spin–orbit coupling. The starts are the lowest form and the highest saddle of the lowest path for long-range travel that a search with elastic bands had found in r²SCAN, without strain and with an older build. That path keeps the vacancy within 4.2 Å of the guest. PBEsol relaxed the atoms to 0.005 eV/Å without strain, and to 0.01 at each strain of the series. The saddle, to twice those forces, came from a minimum-mode search on 2×2×2 k-points that tested its curvature and order once but not its ends, and was mostly followed by relaxations across that mode and our own Newton steps along it. r²SCAN and RPBE each moved the atoms again, without strain. Each method has its own lattice and elastic constants, and its cutoff's middle is 510 eV in PBEsol, 570 eV in r²SCAN and 510 eV in RPBE. Each relaxed cell was searched for lower electronic states of that symmetry. A strained one starts from the unstrained structure and magnetic order, so another form may come lower under strain. Dipoles come from the stress less the perfect supercell's, averaged over the defect's own symmetry.", "known_error": "This kind missed its check against measurements. The main methods missed five measured migration volumes, all small and four of them in metals, by 93% of their mean size on average, and one in its sign. PBEsol came within 15% on average of ten activation volumes of diffusion in Cu, Ag, Au and Al, but those are mostly the vacancy's formation. Five interstitials' anisotropies at rest in bcc metals came within 4% on average, though four were measured only as one range. No compound or saddle's anisotropy was checked. The k-mesh suits the barrier and the migration volume, in which its error mostly cancels, but is coarse for each state's own relaxation volume and dipole. ", "definitions": "Strain and stress are positive in tension. The conventional cell's a lies along x and its b in the plane of x and y, and tensors are listed as xx, yy, zz, yz, xz and xy. The elastic dipole is minus the formation energy's slope in the strain, with the atoms' chemical potentials fixed. The relaxation volume is that energy's slope in the pressure, where 1 Å³ is 6.24 meV/GPa. It's the crystal's change of volume at a fixed number of sites. An atom's listed neighbours are only its nearest, and may leave out bonds that are over about a tenth longer. So these volumes and the series leave out the new site that a vacancy's atom may take elsewhere, which its formation volume and enthalpy would include. The barrier is the saddle's energy over the lowest form's, which needn't lie beside it, and leaves out the defect's formation. The migration dipole is the saddle's less the mean over the lowest form's orientations, and a positive migration volume means that pressure raises the barrier. Under biaxial strain the crystal is a film on the named plane with a free face, and under uniaxial stress a bar along the named direction with free sides, both by linear elasticity. Slopes are for the printed orientation under each equivalent plane or direction. The series takes at each sign the one that lowers the energy most, as if the defect could turn, and does so for the form and the saddle separately, so it gives the easiest copy of this hop, which needn't be enough for long-range travel. The barrier's slopes hold only while a strain splits the lowest form's orientations by less than kT.", "notes": ["In this host the slopes under biaxial strain or uniaxial stress may depend on the k-mesh. In three of eight repeats on a finer k-mesh in non-cubic metals, a single defect's slope under biaxial strain or uniaxial stress moved by 12 to 17%, while its volume held.", "Another form lay within 0.15 eV of the lowest, and could fall below it under strain.", "Without strain, one such path runs only within one plane, or any equivalent one, and the search found none as low that spreads further.", "At some strains the program doubted the state or energy of the saddle (unfinished_magnetic_search)."], "host_crystal": {"space_group": "P-6m2", "a_b_c_Å": {"PBEsol": [2.924, 2.924, 2.871], "r²SCAN": [2.936, 2.936, 2.885], "RPBE": [2.964, 2.964, 2.913]}, "volume_per_atom_Å3": {"PBEsol": 10.63, "r²SCAN": 10.77, "RPBE": 11.08}, "bulk_modulus_GPa": {"PBEsol": 359, "r²SCAN": 356, "RPBE": 319}, "elastic_constants_in_PBEsol_GPa": {"C11": 666, "C12": 216, "C13": 156, "C33": 852, "C44": 254, "C66": 225}}, "lowest_form": {"structure_in_PBEsol": {"point_group_within_0.04_Å": "m", "in_words": "One Ga has 6 N at 2.21 to 2.37 Å, and lies 0.16 Å from a site of Ta, which in the perfect crystal has 6 neighbours at a mean 2.22 Å. A site of Ta, which in the perfect crystal has 6 neighbours at a mean 2.22 Å, is empty, with 6 N at 2.31 to 2.33 Å from its middle.", "nearest_atoms_Å": ["Ga -1.52 -0.05 0.00", "N -2.93 -0.84 -1.51", "N -2.93 -0.84 1.51", "N 0.01 -0.85 -1.51", "N 0.01 -0.85 1.51", "N 1.51 1.85 -1.46", "N 1.51 1.85 1.46", "N 3.08 -0.85 -1.47", "N 3.08 -0.85 1.47", "N -1.37 1.79 -1.48", "N -1.37 1.79 1.48"]}, "Bader_charges_and_volumes_in_PBEsol": "Ga +1.00 e and 10.4 Å³; the perfect host's N -1.57 e and 9.6 Å³; the perfect host's Ta +1.57 e and 11.6 Å³", "elastic_dipole_eV": {"PBEsol": [-0.5, -4.2, -21.0, 0.0, 0.0, 2.1], "r²SCAN": [0.1, -4.0, -22.3, 0.0, 0.0, 2.2], "RPBE": [1.7, -2.0, -18.4, 0.0, 0.0, 2.2]}, "relaxation_volume_Å3": {"PBEsol": -3.5, "r²SCAN": -3.6, "RPBE": -2.8}}, "saddle": {"structure_in_PBEsol": {"point_group_within_0.04_Å": "mm2", "in_words": "One Ga has 4 N at 2.24 Å and 2 N at 2.47 Å, and lies 0.19 Å from a site of Ta, which in the perfect crystal has 6 neighbours at a mean 2.22 Å. One Ta lies between the sites, with 2 N at 1.93 Å. A site of Ta, which in the perfect crystal has 6 neighbours at a mean 2.22 Å, is empty, with 6 N at 2.25 to 2.41 Å from its middle. A second has the same distances.", "nearest_atoms_Å": ["Ga -1.77 1.02 0.00", "Ta 0.61 -0.35 0.00", "N -0.21 0.12 -1.68", "N -0.21 0.12 1.68", "N -1.58 2.68 -1.50", "N -3.11 0.03 -1.50", "N -1.58 2.68 1.50", "N -3.11 0.03 1.50", "N 1.38 -2.42 -1.43", "N 1.38 -2.42 1.43", "N 2.78 0.01 -1.43", "N 2.78 0.01 1.43", "N -1.71 -2.49 -1.49", "N -1.71 -2.49 1.49", "N 1.30 2.72 -1.49", "N 1.30 2.72 1.49"]}, "change_in_the_cell's_moment_μB": {"PBEsol": 0.0, "r²SCAN": 1.8, "RPBE": 1.3}, "guest's_moment_μB": {"PBEsol": 0.0, "r²SCAN": 0.0, "RPBE": 0.0}, "Bader_charges_and_volumes_in_PBEsol": "Ga +0.78 e and 11.3 Å³; Ta +1.78 e and 14.2 Å³", "elastic_dipole_eV": {"PBEsol": [6.8, 2.8, -9.3, 0.0, 0.0, -3.5], "r²SCAN": [7.0, 3.6, -8.8, 0.0, 0.0, -2.9], "RPBE": [8.5, 5.2, -6.7, 0.0, 0.0, -2.8]}, "relaxation_volume_Å3": {"PBEsol": 0.3, "r²SCAN": 0.5, "RPBE": 1.4}}, "hop": {"largest_moves_between_its_ends": "Ta by (1.4, 2.4, 0.0) Å", "barrier_eV": {"PBEsol": 3.1, "r²SCAN": 3.15, "RPBE": 2.89}, "migration_dipole_eV": {"PBEsol": [9.1, 5.1, 11.7, 0.0, 0.0, -3.5], "r²SCAN": [8.9, 5.6, 13.5, 0.0, 0.0, -2.9], "RPBE": [8.7, 5.4, 11.7, 0.0, 0.0, -2.8]}, "migration_volume_Å3": {"PBEsol": 3.8, "r²SCAN": 4.1, "RPBE": 4.2}, "slopes_of_the_barrier": {"meV_per_%_of_biaxial_strain": {"(0 0 1)": {"PBEsol": -100, "r²SCAN": -98, "RPBE": -101}}, "meV_per_%_of_strain_under_uniaxial_stress": {"[1 0 0], [0 1 0]": {"PBEsol": -61, "r²SCAN": -57, "RPBE": -57}, "[1 1 0]": {"PBEsol": 17, "r²SCAN": 9, "RPBE": 6}}}, "classical_rates_with_an_assumed_prefactor_of_1e13_per_s": {"at_400_°C": {"log10_of_hops_per_s": {"PBEsol": -10.2, "r²SCAN": -10.6, "RPBE": -8.6}, "factor_at_1_GPa_of_pressure": {"PBEsol": 0.67, "r²SCAN": 0.64, "RPBE": 0.64}, "range_of_the_methods_in_decades": 2.0}}}, "agreement_of_the_methods": "Each of the defect's volumes and slopes has 3 methods. Of the 6 that aren't close to zero, they agree on every sign, and their range is a median 16% of the largest size.", "series_in_PBEsol": {"hydrostatic_pressure": {"volume_change_%": [-1.5, 0.0, 1.5], "pressure_GPa": [5.57, 0.0, -5.19], "lowest_form": {"mean_distance_from_Ga_to_its_6_nearest_N_Å": [2.272, 2.292, 2.315], "mean_distance_from_an_empty_site_of_Ta_to_its_neighbours_Å": [2.302, 2.321, 2.34]}, "saddle": {"mean_distance_from_Ga_to_its_6_nearest_N_Å": [2.297, 2.317, 2.338], "mean_distance_from_an_empty_site_of_Ta_to_its_neighbours_less_any_that_has_left_its_site_Å": [2.309, 2.328, 2.347]}, "barrier_eV": [3.229, 3.103, 2.975]}, "biaxial_strain_on_(0 0 1)": {"strain_%": [-2.0, -1.0, 0.0, 1.0, 2.0], "stress_GPa": [-17.87, -8.59, 0.0, 7.93, 15.24], "volume_change_per_unit_strain": 1.63, "lowest_form": {"mean_distance_from_Ga_to_its_6_nearest_N_Å": [2.259, 2.275, 2.292, 2.312, 2.333], "mean_distance_from_an_empty_site_of_Ta_to_its_neighbours_Å": [2.286, 2.303, 2.321, 2.338, 2.356]}, "saddle": {"mean_distance_from_Ga_to_its_6_nearest_N_Å": [2.289, 2.303, 2.317, 2.333, 2.35], "mean_distance_from_an_empty_site_of_Ta_to_its_neighbours_less_any_that_has_left_its_site_Å": [2.298, 2.313, 2.328, 2.342, 2.352]}, "barrier_eV": [3.268, 3.194, 3.103, 2.994, 2.861]}, "uniaxial_stress_along_[1 0 0]_unless_another_is_named": {"strain_%": [-1.0, 0.0, 1.0], "stress_GPa": [-6.01, 0.0, 5.63], "volume_change_per_unit_strain": 0.58, "lowest_form": {"direction": ["[0 1 0]", null, "[1 0 0]"], "mean_distance_from_Ga_to_its_6_nearest_N_Å": [2.288, 2.292, 2.299], "mean_distance_from_an_empty_site_of_Ta_to_its_neighbours_Å": [2.314, 2.321, 2.327]}, "saddle": {"direction": ["[1 1 0]", null, "[1 0 0]"], "mean_distance_from_Ga_to_its_6_nearest_N_Å": [2.309, 2.317, 2.321], "mean_distance_from_an_empty_site_of_Ta_to_its_neighbours_less_any_that_has_left_its_site_Å": [2.322, 2.328, 2.332]}, "barrier_eV": [3.114, 3.103, 3.061]}}, "run_times": ["PBEsol relaxation and search for lower states of the perfect supercell, in the DFT code (96 atoms): 102 s on 32 vCPUs (AMD EPYC).", "PBEsol relaxation and search for lower states, in the DFT code (95 atoms): 885 s on 32 vCPUs (AMD EPYC).", "PBEsol relaxations and searches for lower states under strain of the perfect supercell, in the DFT code, 5 runs (96 atoms): 244 to 981 s each on 32 vCPUs (AMD EPYC, Intel Xeon).", "PBEsol relaxations and searches for lower states under strain, in the DFT code, 3 runs (95 atoms): 1,418 to 3,367 s each on 32 vCPUs (AMD EPYC 9755, Intel Xeon).", "PBEsol saddle search, in the DFT code (95 atoms): 572 s on 32 vCPUs (AMD EPYC).", "PBEsol saddle search and search for lower states, in the DFT code (95 atoms): 2,304 s on 32 vCPUs (Intel Xeon).", "PBEsol saddle searches and searches for lower states under strain, in the DFT code, 3 runs (95 atoms): 3,641 to 7,938 s each on 32 vCPUs (Intel Xeon).", "r²SCAN relaxation and search for lower states of the perfect supercell, in the DFT code (96 atoms): 177 s on 32 vCPUs (AMD EPYC).", "r²SCAN relaxation and search for lower states, in the DFT code (95 atoms): 3,440 s on 32 vCPUs (AMD EPYC).", "r²SCAN saddle search and search for lower states, in the DFT code (95 atoms): 3,366 s on 32 vCPUs (Intel Xeon).", "RPBE relaxation and search for lower states of the perfect supercell, in the DFT code (96 atoms): 99 s on 32 vCPUs (AMD EPYC).", "RPBE relaxation and search for lower states, in the DFT code (95 atoms): 1,678 s on 32 vCPUs (AMD EPYC).", "RPBE saddle search and search for lower states, in the DFT code (95 atoms): 1,157 s on 32 vCPUs (AMD EPYC)."]}